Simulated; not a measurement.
{"formula": "Mg2RhIr5B2", "space_group": "P4/mbm", "property": "relaxed structure and formation energy", "method": {"name": "r²SCAN", "program": "our DFT code", "known_error": "On alloys and other crystals with few anions or none in our tests, it missed measured formation enthalpies by 0.05 eV per atom and volumes by 1.5% on average. Its competing phases and elements may have used any of our builds. Put on one zero, their energies agreed within 0.13 meV per atom in nine of ten, but about one magnetic run in fifty ended in another state."}, "notes": ["A learned potential took the relaxation's first steps, and DFT finished it. No distortion of lower symmetry was looked for, except any that an order of spins or orbitals brings, so the crystal may be unstable against one.", "The values with spin–orbit coupling rest on a further run, with no atom moved and the spins started along c. All the others leave it out. In our tests on six compounds, our DFT code and VASP differed by 0.01 eV per atom on average in the coupling's effect on the formation energy.", "The hull is built from a list of measured and predicted phases of these elements, in the same method. Most of those were relaxed by a learned potential and then loosely by DFT, which in a few left the potential's cell as it was.", "In our tests the cohesive energies of 22 transition metals missed by 0.4 eV per atom on average, and a compound carries its elements' errors in proportion.", "The states at the Fermi level are averaged over about 0.1 eV.", "A label such as Ir1 counts that element's sites, in the structure's order.", "The formation energy is relative to hcp Mg, fcc Rh, fcc Ir and α-rhombohedral B.", "Our list of phases has no other structure of this formula, so none was compared.", "The magnetic orders were compared without spin–orbit coupling, which is strong on Rh, and can change which is lowest.", "r²SCAN can give a metal moments that are too large, or that the real one lacks, and can choose the wrong order."], "caution": "Some of these results are doubtful; see the notes after them.", "values": {"formation_energy_eV_per_atom": -0.366, "energy_above_hull_meV_per_atom": 51, "cohesive_energy_eV_per_atom": 6.05, "band_gap_eV": 0.0, "states_at_fermi_level_per_eV_per_atom": 0.53, "unenhanced_sommerfeld_coefficient_mJ_per_K2_per_mol_of_atoms": 1.24, "density_g_per_cm3": 14.26, "volume_Å3_per_atom": 13.2, "magnetic_order": "antiferromagnetic", "kind_of_order_is_decided_in_this_method": false, "net_moment_μB_per_formula_unit": 0.0, "formation_energy_with_spin_orbit_eV_per_atom": -0.35, "band_gap_with_spin_orbit_eV": 0.0, "states_at_fermi_level_with_spin_orbit_per_eV_per_atom": 0.57, "dimensions_of_bonding": 3, "is_polar": false, "nearest_neighbours_Å": {"Ir–B": 2.13, "Rh–Ir": 2.65, "Mg–B": 2.68}, "neighbours": {"Mg": "3 B (1 at 2.68 and 2 at 2.92 Å), 10 Ir (2 at 2.80, 4 at 2.83 and 4 at 2.95 Å) and 2 Mg at 2.90 Å", "Rh": "8 Ir at 2.65 Å and 2 Rh at 2.90 Å", "Ir1": "4 B at 2.21 Å, 6 Ir (4 at 2.75 and 2 at 2.90 Å) and 4 Mg at 2.80 Å", "Ir2": "2 B at 2.13 Å (86° apart), 2 Rh at 2.65 Å, 4 Ir (1 at 2.75, 1 at 2.79 and 2 at 2.90 Å) and 4 Mg (2 at 2.83 and 2 at 2.95 Å)", "B": "6 Ir (4 at 2.13 and 2 at 2.21 Å) and 3 Mg (1 at 2.68 and 2 at 2.92 Å)"}, "shortest_distances_of_other_pairs_Å": {"Mg–Rh": 3.51}, "lowest_mixture_of_other_formulas": [{"formula": "Mg6Ir11B6", "space_group": "Pmmm", "share_of_atoms": 0.537, "formation_energy_eV_per_atom": -0.522, "structure_is_by_analogy": true}, {"formula": "Mg2Rh5B3", "space_group": "P4/mbm", "share_of_atoms": 0.2, "formation_energy_eV_per_atom": -0.557, "structure_is_by_analogy": true}, {"formula": "MgIr7", "space_group": "Fm-3m", "share_of_atoms": 0.16, "formation_energy_eV_per_atom": -0.155, "structure_is_from": "Alexandria"}, {"formula": "Ir", "share_of_atoms": 0.103}], "energy_above_that_mixture_meV_per_atom": 51}, "structure": {"cell": {"a": 9.536, "c": 2.904}, "sites": [["Mg", "4g", 0.1776, 0.6776, 0], ["Rh", "2a", 0, 0, 0], ["Ir", "2c", 0, 0.5, 0.5], ["Ir", "8j", 0.072, 0.2212, 0.5], ["B", "4g", 0.3766, 0.8766, 0]], "relaxed_in": "r²SCAN", "before_relaxation": {"source": "a calculated one from the Alexandria database", "space_group": "P4/mbm", "cell": {"a": 9.661, "c": 2.904}, "sites": [["Mg", "4g", 0.1777, 0.6777, 0], ["Rh", "2a", 0, 0, 0], ["Ir", "2c", 0, 0.5, 0.5], ["Ir", "8j", 0.0715, 0.2214, 0.5], ["B", "4g", 0.3769, 0.8769, 0]]}}, "notes_on_the_results": {"notes": ["The magnetic order is undecided, since the lowest states are too close to rank with confidence."]}, "run_times": {"relaxation_and_ground_state": ["The learned potential PET-MAD, first guess at the structure, which DFT may not use (20 atoms): 11 s on 4 vCPUs (AMD EPYC).", "Our DFT code, r²SCAN single point, 2 runs (20 atoms): 22 s (162 k-points, light settings) and 26 s (32 k-points, spin-polarised) on 4 vCPUs (Intel Xeon).", "Our DFT code, r²SCAN single point, 9 runs (spin-polarised): from 18 s (20 atoms, 160 k-points, light settings) to 3.4 min (80 atoms, 54 k-points, light settings) on 16 vCPUs (Intel Xeon), summing to 7.2 min.", "Our DFT code, r²SCAN relaxation, 4 runs (20 atoms, spin-polarised): from 28 s (144 k-points, 5 steps) to 66 s (324 k-points, 4 steps) on 16 vCPUs (Intel Xeon), summing to 3.4 min.", "Our DFT code, r²SCAN single point, 3 runs (40 atoms, spin-polarised, light settings): from 73 s (90 k-points) to 3.6 min (80 k-points) on 16 vCPUs (Intel Xeon), summing to 6.2 min.", "Our DFT code, r²SCAN single point with band energies (20 atoms, 324 k-points, bands at 132 k-points, spin-polarised): 63 s on 16 vCPUs (Intel Xeon).", "Our DFT code, r²SCAN single point with density of states (20 atoms, 90 k-points, 720-point k-mesh for the density of states, spin-polarised): 38 s on 16 vCPUs (Intel Xeon).", "Our DFT code, r²SCAN+SOC single point with density of states (20 atoms, 90 k-points, 720-point k-mesh for the density of states): 2.0 min on 16 vCPUs (Intel Xeon).", "Together these used 5.5 vCPU-hours."]}}